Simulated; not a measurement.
{"formula": "Sr2YTaO6", "space_group": "P2_1/c", "property": "the electronic and static permittivities, Born charges and optical vibrations at Γ", "method": {"name": "the dielectric response, starting from the crystal as relaxed in PBE", "program": "our DFT code", "run_in": "PBE", "as_run": ["Our DFT code calculated the response to a field and the vibrations at Γ by perturbation theory in PBE, for the relaxed crystal."], "by_quantity": ["birefringence: PBE, of the electrons alone, at long wavelengths; in size", "refractive index: PBE, of the electrons alone, at long wavelengths"], "in_general": "Perturbation theory gives the electronic permittivity and, except in most magnets, the Born charges. Where it can't take the ground state's functional, another stands in. Harmonic vibrations give the ions' part. Against measurements, r²SCAN's electronic permittivity was typically 5% off (HSE06's 2%), at worst 31% high or 66% low, and the top frequency 3%. Across 120 crystals, r²SCAN's static permittivity was typically 4% off below 20, and 21% above. Our DFT code gives the electrons' response and force constants. A repeat uses VASP. Our own scripts take slopes where runs give only forces or Berry phases, impose symmetry and sum rules, find the modes, and apply Gonze and Lee's formulas."}, "notes": ["Our DFT code calculated the response to a field and the vibrations at Γ by perturbation theory in PBE, for the relaxed crystal."], "structure": {"cell": {"a": 5.84, "b": 5.928, "c": 10.132, "beta": 124.99}, "sites": [["Sr", "4e", 0.2583, 0.0366, 0.7495], ["Y", "2a", 0, 0, 0], ["Ta", "2d", 0.5, 0, 0.5], ["O", "4e", 0.1835, 0.0249, 0.2654], ["O", "4e", 0.2678, 0.6976, 0.0414], ["O", "4e", 0.3508, 0.226, 0.0457]], "relaxed_in": "PBE", "starting_structure": "a measured one from the Crystallography Open Database"}, "values": {"electronic_permittivity": 4.35, "static_permittivity": 31.2, "refractive_index": 2.086, "birefringence": 0.011, "lowest_optical_vibration_at_Γ_in_cm⁻¹": 83, "highest_vibration_at_Γ_without_the_longitudinal_shift_in_cm⁻¹": 764, "highest_vibration_at_Γ_with_the_longitudinal_shift_in_cm⁻¹": 764}, "notes_on_the_results": {"notes": ["Electronic permittivity ε∞, with the ions held: 4.36 along b, and from 4.32 to 4.37 in the plane of a and c, with a mean of 4.35. Well below the gap and above the vibrations, the mean gives a refractive index of 2.086, and the birefringence is 0.011.", "Born charges in e, as means over directions: Sr +2.50, Y +4.52, Ta +6.61, O1 −2.69 (principal values −4.38, −1.96 and −1.73), O2 −2.68 (principal values −4.38, −1.90 and −1.78), O3 −2.69 (principal values −4.42, −1.87 and −1.78).", "Static permittivity, with the ions free and the cell held: 30.5 along b, and from 28.7 to 34.5 in the plane of a and c, with a mean of 31.2. Of the 26.9 that the ions add to the mean, 3.53 comes from the vibration at 193 cm⁻¹ (kinetic energy 51% Y, 34% O and 12% Ta), 3.22 from that at 190 cm⁻¹ (45% Y, 38% O and 12% Ta) and 2.28 from that at 94 cm⁻¹ (39% Ta, 31% O, 18% Y and 12% Sr). The lowest vibration that adds 0.1 or more is at 89 cm⁻¹ (76% Sr and 16% Ta), and adds 0.45. The polar vibrations' mean frequency, weighted by what each adds and taken over inverse squares, is 155 cm⁻¹.", "Optical vibrations at Γ, without the longitudinal shift, run from 83 to 764 cm⁻¹, and number 57. The lowest one's kinetic energy is 41% Ta, 38% Sr and 15% O, and the highest one's 100% O. With the field that a long polar wave brings, the polar vibrations reach 669 cm⁻¹ at most, so the highest frequency is still the 764 of one that isn't polar."]}, "run_times": {"this_calculation": ["Our DFT code, PBE DFPT Γ-point phonons, permittivity and Born charges with their ground state (20 atoms, 36 k-points, 144-point k-mesh for the field's response in a reduced basis): 1.9 min on 16 vCPUs (AMD EPYC)."]}}